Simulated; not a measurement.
{"series": "Mo((CH3)3CN)(N(CH3)2)2* → Mo(N(CH3)2)2* + (CH3)3CN*, on the clean faces of conductors", "what_changes": "the face", "about": "These values are gathered from the members' own records, and the series may have further members that aren't given here. A pair of members is compared in the methods that have both. The methods disagree on it if two put it in opposite orders, each by more than any stated margin, and it's otherwise too close to tell if one is within that margin. Signs are counted likewise. A percentage is null where the mean size is within the margin. Agreement between methods doesn't show that they're right.", "quantities": [{"quantity": "the reaction's energy, in eV", "methods_and_checks": ["Plane-wave PAW DFT. rev-vdW-DF2 made the structures and vibrations, from starts that learned potentials proposed, and r²SCAN+rVV10, optB88-vdW and RPBE are single points on those structures. optB88-vdW is close kin to rev-vdW-DF2, so their agreement shows little, and RPBE has no dispersion, so it binds large fragments too weakly. A star marks what is adsorbed. Each fragment is alone in its cell on a clean face, where a film that grows is crowded and rough. Energies are electronic, with no zero-point energy unless they say so. Against 9 binding energies of H, O and small molecules on Ru, Rh and Ir, derived from measurements, the mean absolute error was 0.33 eV (29% of the mean size) in rev-vdW-DF2, 0.49 (43%) in r²SCAN+rVV10, 0.33 (29%) in optB88-vdW and 0.29 (25%) in RPBE. In rev-vdW-DF2, all of them were too strong. RPBE's error is mostly that of NH₃ and two alkanes, which it binds too weakly or not at all. In rev-vdW-DF2, 7 differences between them of over 0.2 eV (0.61 on average) were 25% off, and 100% had the right sign. So rev-vdW-DF2 missed our pass mark (0.2 eV and 25%, with differences under 50% off and 85% right in sign). Trends between faces are barely tested. No measured case had a halogen, a precursor or a large ligand, or was on Mo or a compound. In all 26 whole reactions that were checked against tabulated enthalpies (of metal halides, carbonyls and RuO₄), all four methods put the way from the gaseous precursor to the film too far uphill, by a mean 1.6 to 1.9 eV a molecule (47% to 57% of the mean size). Their spread doesn't show this error, and how it's shared among the steps is unknown."], "members": [{"member": "Mo(110)", "rev-vdW-DF2": -1.06, "r²SCAN+rVV10": -1.08, "optB88-vdW": -1.08, "RPBE": -1.13}, {"member": "Mo(111)", "rev-vdW-DF2": -0.29, "r²SCAN+rVV10": -0.4, "optB88-vdW": -0.18, "RPBE": -0.05}, {"member": "Mo(321)", "rev-vdW-DF2": -0.81, "r²SCAN+rVV10": -0.85, "optB88-vdW": -0.76, "RPBE": -1.13}, {"member": "Mo₃Si(110)", "rev-vdW-DF2": -0.66, "r²SCAN+rVV10": -0.61, "optB88-vdW": -0.59, "RPBE": -0.4}, {"member": "Mo₅Si₃(110)", "rev-vdW-DF2": -0.9, "r²SCAN+rVV10": -0.93, "optB88-vdW": -0.84, "RPBE": -1.0}, {"member": "hexagonal MoSi₂(10-11)", "rev-vdW-DF2": -0.85, "r²SCAN+rVV10": -0.64, "optB88-vdW": -0.87, "RPBE": -0.65}, {"member": "tetragonal MoSi₂(110)", "rev-vdW-DF2": -0.57, "r²SCAN+rVV10": -0.66, "optB88-vdW": -0.54, "RPBE": -0.47}, {"member": "tetragonal MoSi₂(112)", "rev-vdW-DF2": -0.84, "r²SCAN+rVV10": -0.93, "optB88-vdW": -0.78, "RPBE": -0.63}, {"member": "β-Mo₂N(001)", "rev-vdW-DF2": -0.04, "r²SCAN+rVV10": 0.2, "optB88-vdW": -0.07, "RPBE": -0.22}], "agreement": {"margin": 0.05, "all methods but RPBE": {"on_each_member's_sign": {"agree": 8, "disagree": 1}, "on_each_pair's_order": {"agree": 28, "disagree": 2, "too_close_to_tell": 6}}, "all methods": {"on_each_member's_sign": {"agree": 7, "disagree": 1, "too_close_to_tell": 1}, "on_each_pair's_order": {"agree": 25, "disagree": 6, "too_close_to_tell": 5}}, "r²SCAN+rVV10 against rev-vdW-DF2": {"on_each_member's_sign": {"agree": 8, "disagree": 0, "too_close_to_tell": 1}, "on_each_pair's_order": {"agree": 28, "disagree": 0, "too_close_to_tell": 8}, "mean_difference": 0.0133, "mean_absolute_difference_as_percent_of_the_mean_size": 14.6, "mean_absolute_difference_in_changes_between_members_as_percent_of_their_mean_size": 39.1}, "optB88-vdW against rev-vdW-DF2": {"on_each_member's_sign": {"agree": 8, "disagree": 0, "too_close_to_tell": 1}, "on_each_pair's_order": {"agree": 31, "disagree": 0, "too_close_to_tell": 5}, "mean_difference": 0.0344, "mean_absolute_difference_as_percent_of_the_mean_size": 7.5, "mean_absolute_difference_in_changes_between_members_as_percent_of_their_mean_size": 15.3}, "RPBE against rev-vdW-DF2": {"on_each_member's_sign": {"agree": 7, "disagree": 0, "too_close_to_tell": 2}, "on_each_pair's_order": {"agree": 28, "disagree": 3, "too_close_to_tell": 5}, "mean_difference": 0.0378, "mean_absolute_difference_as_percent_of_the_mean_size": 27.9, "mean_absolute_difference_in_changes_between_members_as_percent_of_their_mean_size": 67.2}}}, {"quantity": "the barrier, as the rise from the reactants to the highest of them, the top and the products, in eV", "methods_and_checks": ["Plane-wave PAW DFT. rev-vdW-DF2 made the structures and vibrations, from starts that learned potentials proposed, and r²SCAN+rVV10, optB88-vdW and RPBE are single points on those structures. optB88-vdW is close kin to rev-vdW-DF2, so their agreement shows little, and RPBE has no dispersion, so it binds large fragments too weakly. A star marks what is adsorbed. Each fragment is alone in its cell on a clean face, where a film that grows is crowded and rough. Energies are electronic, with no zero-point energy unless they say so. Against 15 barriers of small molecules on Ru, Rh, Ir and NiAl, derived from measurements (three are those of functionals that match molecular beams, one of them RPBE), the mean absolute error was 0.41 eV (46% of the mean size) in rev-vdW-DF2, 0.50 (55%) in r²SCAN+rVV10, 0.35 (39%) in optB88-vdW and 0.16 (18%) in RPBE. On average rev-vdW-DF2 put the 7 from the gas 0.56 eV (77%) too low, the 5 splittings on the surface 0.29 eV (31%) too low and the 3 recombinations 0.28 eV (22%) too high. In rev-vdW-DF2, 29 differences between them of over 0.2 eV (0.87 on average) were 58% off, and 86% had the right sign. So rev-vdW-DF2 missed our pass mark (0.2 eV and 25%, with differences under 50% off and 85% right in sign). RPBE met it. Trends between faces are barely tested. No measured case had a halogen, a precursor or a large ligand, or was on Mo or a silicide. In all 26 whole reactions that were checked against tabulated enthalpies (of metal halides, carbonyls and RuO₄), all four methods put the way from the gaseous precursor to the film too far uphill, by a mean 1.6 to 1.9 eV a molecule (47% to 57% of the mean size). Their spread doesn't show this error, and how it's shared among the steps is unknown."], "members": [{"member": "Mo(110)", "note": "On a rigid slab the saddle has no imaginary mode, so its lowest one is left out of the rates.", "rev-vdW-DF2": 0.72, "r²SCAN+rVV10": 0.69, "optB88-vdW": 0.73, "RPBE": 1.05}, {"member": "Mo(111)", "note": "The minimum just after the top lies 0.25 eV below the products apart, so the way back from there is that much higher.", "rev-vdW-DF2": 0.37, "r²SCAN+rVV10": 0.38, "optB88-vdW": 0.34, "RPBE": 0.16}, {"member": "Mo(321)", "rev-vdW-DF2": 0.38, "r²SCAN+rVV10": 0.37, "optB88-vdW": 0.41, "RPBE": 0.27}, {"member": "Mo₃Si(110)", "rev-vdW-DF2": 0.79, "r²SCAN+rVV10": 0.8, "optB88-vdW": 0.85, "RPBE": 1.34}, {"member": "Mo₅Si₃(110)", "note": "In DFT a rough band between a minimum of the reactants and one of the products showed no saddle above both, so the top is the highest minimum on it.", "rev-vdW-DF2": 0.39, "r²SCAN+rVV10": 0.46, "optB88-vdW": 0.43, "RPBE": 0.53}, {"member": "hexagonal MoSi₂(10-11)", "note": "On a rigid slab the saddle has no imaginary mode, so its lowest one is left out of the rates.", "rev-vdW-DF2": 0.41, "r²SCAN+rVV10": 0.51, "optB88-vdW": 0.39, "RPBE": 0.44}, {"member": "tetragonal MoSi₂(110)", "rev-vdW-DF2": 1.15, "r²SCAN+rVV10": 1.3, "optB88-vdW": 1.1, "RPBE": 1.13}, {"member": "tetragonal MoSi₂(112)", "rev-vdW-DF2": 0.95, "r²SCAN+rVV10": 1.02, "optB88-vdW": 0.95, "RPBE": 1.12}, {"member": "β-Mo₂N(001)", "note": "The top had the program's warning on its electronic state: density in vacuum. ", "rev-vdW-DF2": 1.03, "r²SCAN+rVV10": 1.18, "optB88-vdW": 0.92, "RPBE": 0.77}], "agreement": {"margin": 0.05, "all methods but RPBE": {"on_each_member's_sign": {"agree": 9, "disagree": 0}, "on_each_pair's_order": {"agree": 29, "disagree": 0, "too_close_to_tell": 7}}, "all methods": {"on_each_member's_sign": {"agree": 9, "disagree": 0}, "on_each_pair's_order": {"agree": 24, "disagree": 5, "too_close_to_tell": 7}}, "r²SCAN+rVV10 against rev-vdW-DF2": {"on_each_member's_sign": {"agree": 9, "disagree": 0}, "on_each_pair's_order": {"agree": 30, "disagree": 0, "too_close_to_tell": 6}, "mean_difference": 0.0578, "mean_absolute_difference_as_percent_of_the_mean_size": 9.7, "mean_absolute_difference_in_changes_between_members_as_percent_of_their_mean_size": 21.9}, "optB88-vdW against rev-vdW-DF2": {"on_each_member's_sign": {"agree": 9, "disagree": 0}, "on_each_pair's_order": {"agree": 29, "disagree": 0, "too_close_to_tell": 7}, "mean_difference": -0.00778, "mean_absolute_difference_as_percent_of_the_mean_size": 5.7, "mean_absolute_difference_in_changes_between_members_as_percent_of_their_mean_size": 16.7}, "RPBE against rev-vdW-DF2": {"on_each_member's_sign": {"agree": 9, "disagree": 0}, "on_each_pair's_order": {"agree": 24, "disagree": 5, "too_close_to_tell": 7}, "mean_difference": 0.0689, "mean_absolute_difference_as_percent_of_the_mean_size": 29.4, "mean_absolute_difference_in_changes_between_members_as_percent_of_their_mean_size": 84.9}}}]}